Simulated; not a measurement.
{"formula": "Ni4Pt", "space_group": "I4/m", "property": "magnetic ground state among collinear orders", "method": {"name": "r²SCAN", "program": "dft", "known_error": "On metals of V to Ni other than oxides and halides in our tests, it told rightly whether a magnet has a net moment or is an antiferromagnet in 82 of 96, made strong magnets' net moments 14% too large on average, and gave moments to 13 of 22 that have no magnetic order. Its competing phases and elements may have used one too. Put on one zero, their energies agreed within 0.13 meV per atom in nine of ten, but about one magnetic run in fifty ended in another state."}, "notes": ["The moments are spins alone, and a site's is that within a sphere whose radius is about 0.4 of its atom's shortest bond.", "The values with spin–orbit coupling rest on a further run, with no atom moved and the spins started along c. All the others leave it out.", "Moments that are too large can reverse the polarisation's sign, as they do in iron.", "In our tests r²SCAN made most magnetic metals' net moments too large, a few by over half. A weak moment can be several times too large, and even a large one may not be real."], "caution": "Some of these results are doubtful; see the notes after them.", "structure": {"cell": {"a": 5.677, "c": 3.602}, "sites": [["Ni", "8h", 0.1949, 0.404, 0], ["Pt", "2a", 0, 0, 0]], "relaxed_in": "r²SCAN", "starting_structure": "a calculated one from the Alexandria database"}, "values": {"magnetic_order": "ferromagnetic", "kind_of_order_is_decided_in_this_method": true, "net_moment_μB_per_formula_unit": 3.5, "magnetisation_T": 0.7, "site_moments_μB": {"Ni": 0.86, "Pt": 0.39}, "spin_polarisation_at_fermi_level_percent": -74, "with_spin_orbit": {"sizes_of_spin_moments_μB": {"Ni": 0.85, "Pt": 0.39}, "net_spin_moment_μB_per_formula_unit": 3.5}, "without_it_on_the_same_k_points": {"sizes_of_spin_moments_μB": {"Ni": 0.87, "Pt": 0.39}, "net_spin_moment_μB_per_formula_unit": 3.56}, "list_of_orders": [{"order": "parallel spins", "energy_meV_per_magnetic_atom": 0}, {"order": "spins opposed in none of the Ni–Ni pairs at 2.47 Å, half at 2.51 Å and none at 2.57 Å (0.1 μB on Pt)", "energy_meV_per_magnetic_atom": 88}, {"order": "spins opposed in none of the Ni–Ni pairs at 2.47 Å, none at 2.51 Å and all at 2.57 Å (no moment on Pt)", "energy_meV_per_magnetic_atom": 90}, {"order": "spins opposed in all of the Ni–Ni pairs at 2.47 Å, half at 2.51 Å and half at 2.57 Å (0.4 to 0.7 μB on Ni and no moment on Pt)", "energy_meV_per_magnetic_atom": 103}]}, "ground_state": {"method": "r²SCAN", "program": "dft", "energy_above_hull_meV_per_atom": 5}, "notes_on_the_results": {"notes": ["By their coarse meshes of k-points, the list's energies can be several meV off.", "The polarisation is averaged over about 0.1 eV, and is negative since it favours the minority spin.", "This is the lowest state found from 11 collinear starts. The list's distances and energies, per Ni, are from rougher runs with fewer k-points, on the structure relaxed from parallel spins. With the two compared states relaxed and with the full k-points, the best other state lies 86 meV per Ni higher. The list leaves out further states, from +107 up."]}}